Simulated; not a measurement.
{"material": "Au₃In on c-BN(110)", "family": "contacts to nitride semiconductors", "design": {"semiconductor": "c-BN", "face": "(110)", "contact": "Au3In"}, "name": "Au₃In on c-BN(110)", "semiconductor": "c-BN", "semiconductor_face": "(110)", "contact": "Au3In", "contact_structure": "relaxed from COD 1510500", "contact_space_group": "Pmmn", "spin": "none, so any magnetic order is left out", "terminating_element": null, "segregated_element": null, "method": "Periodic cells of alternating semiconductor and contact, each with two interfaces and its own orientation of the contact, which takes the strain. The learned potential PET-MAD chose each cell's endings and arrangement. Our DFT code then relaxed all but the semiconductor's middle in r²SCAN (PAW, 480 eV). A barrier joins r²SCAN's Fermi level to the bulk's HSE06 band edges through the electrostatic potential in that middle, with spin–orbit coupling in the valence edge. It and the interface energy are means of the cell's two interfaces. The interface energy is against the bulk semiconductor and the strained contact, whose strain energy is the learned potential's, at the chemical potentials given, which are in the middle of any range that is left free, and against the pure element for any added atoms. That with no reservoir has each cell at the potentials that favour it least, of those that the two crystals allow. A relaxation has settled once its forces are under 0.12 eV/Å and the next step promises under 0.03 eV, or once they are under 0.35 eV/Å and two steps have gained under 0.03 eV.", "check_against_measurements": {"summary": "This method failed its comparison with measurements on such contacts. Against published electron barriers of 13 contacts on GaN and AlN, it was 1.16 eV off (root mean square), though studies of n-type and p-type layers differ by more than that among themselves. Within one study, the difference between two contacts was 1.00 eV off, which is worse than the 0.42 eV of predicting none. AlGaN₂, BN, most compounds and interface energies are unchecked. That comparison came before the search was made to favour stoichiometric faces, and a rerun of most of its cases was still worse than predicting none. The calculated gaps of GaN and AlN are 3.15 and 5.61 eV, against a measured 3.43 (Liu et al., MRS Proceedings) and 6.02 (Physical Review B 82, 075208, 2010). So these values are this method's, and aren't known to be a real contact's.", "properties": {}}, "notes": ["every interface is clean and at 0 K; the search lets the outer 3 to 4 Å of each crystal mix, which for a reactive metal can take up most or all of the contact, as that may be only 11 Å thick", "the search is short and can miss the lowest arrangement, and the barriers have no image lowering or band bending", "the k-mesh is shifted to leave out the zone's centre, so states at a band's very edge aren't sampled; a negative barrier means that the Fermi level lies in the band, and its size is rough", "VASP supplied the band edges' small steps from the k-mesh to the true extrema, and the spin–orbit shift", "in choosing the cells, any more or less N than a stoichiometric face has was priced at whichever end of the semiconductor's range of chemical potentials favours it least"], "electron_barrier_eV": 1.79, "hole_barrier_eV": 3.99, "hse06_band_gap_eV": 5.78, "interface_energy_J_per_m2": 3.44, "interface_energy_with_no_reservoir_J_per_m2": 3.5, "values_are": "means over the cells", "cells_without_a_result": 0, "barrier_standard_error_eV": 0.19, "barrier_standard_error_is": "from the 0.27 eV by which such a contact's cells usually scatter", "chemical_potentials_against_the_elements_eV": {"B": -1.32, "N": -1.32, "Au": -0.1, "In": -0.29}, "cells": [{"contact_face": "(110)", "contact_strains_percent": [-0.9, -5.7], "area_angstrom2": 36.9, "formula": "Au18B64In8N64", "electron_barrier_eV": 1.84, "hole_barrier_eV": 3.94, "interface_energy_J_per_m2": 3.43, "k_mesh": [6, 4, 1], "largest_force_eV_per_angstrom": 0.268, "relaxation_settled": true, "thickest_mixed_layer_angstrom": 0.0, "contact_atoms": 26, "contact_atoms_over_3.6_angstrom_from_the_semiconductors": 18, "structure_from_the_learned_potential": {"lattice_angstrom": [[5.11, 0.0, 0.0], [0.0, 7.227, 0.0], [-1.28, 3.638, 35.808]], "species": ["Au", "Au", "Au", "Au", "Au", "Au", "In", "In", "N", "N", "N", "N", "B", "B", "B", "B", "N", "N", "N", "N", "B", "B", "B", "B", "N", "N", "N", "N", "B", "B", "B", "B", "N", "N", "N", "N", "B", "B", "B", "B", "N", "N", "B", "N", "N", "B", "B", "B", "N", "N", "N", "N", "B", "B", "B", "B", "N", "N", "N", "N", "B", "B", "B", "B", "N", "N", "N", "N", "B", "B", "B", "B", "N", "N", "N", "N", "B", "B", "B", "B", "N", "N", "N", "N", "B", "B", "B", "B", "N", "N", "N", "N", "B", "B", "B", "B", "B", "B", "B", "B", "N", "N", "N", "N", "B", "B", "N", "B", "N", "N", "N", "B", "B", "B", "B", "B", "N", "N", "N", "N", "B", "B", "B", "B", "N", "N", "N", "N", "B", "B", "B", "B", "N", "N", "N", "N", "In", "In", "Au", "Au", "Au", "Au", "Au", "Au", "In", "In", "Au", "Au", "Au", "Au", "Au", "Au", "In", "In"], "cartesian_positions_angstrom": [[4.642, 2.85, -14.895], [3.02, 6.458, -14.894], [0.335, 5.494, -13.714], [2.222, 1.883, -13.714], [2.83, 4.432, -12.685], [4.845, 0.821, -12.685], [2.362, 7.001, -11.898], [0.205, 3.388, -11.895], [-0.001, 2.628, -9.599], [2.535, 6.244, -9.602], [2.542, 2.612, -9.596], [-0.01, 6.222, -9.595], [3.81, 1.953, -9.354], [3.831, 5.566, -9.354], [1.283, 1.947, -9.334], [1.252, 5.563, -9.335], [3.822, 0.855, -8.338], [3.821, 4.47, -8.338], [1.261, 0.851, -8.329], [1.268, 4.469, -8.328], [-0.015, -0.034, -8.318], [2.545, 3.586, -8.32], [-0.009, 3.602, -8.3], [2.542, -0.012, -8.304], [-0.007, 2.693, -7.025], [2.55, 6.307, -7.03], [-0.006, 6.306, -7.02], [2.548, 2.692, -7.026], [3.828, 5.412, -6.986], [1.271, 1.798, -6.982], [3.826, 1.799, -6.988], [1.272, 5.412, -6.98], [3.826, 0.893, -5.751], [1.272, 0.892, -5.746], [3.831, 4.506, -5.748], [1.275, 4.504, -5.746], [-0.002, 3.607, -5.728], [-0.006, -0.007, -5.728], [2.551, -0.006, -5.733], [2.554, 3.606, -5.732], [-0.002, 6.318, -4.47], [5.108, 2.709, -4.469], [3.832, 1.807, -4.456], [2.55, 6.326, -4.472], [2.55, 2.705, -4.472], [1.272, 1.805, -4.453], [3.826, 5.422, -4.454], [1.279, 5.419, -4.454], [3.832, 4.517, -3.194], [3.832, 0.903, -3.194], [1.278, 4.517, -3.194], [1.278, 0.903, -3.194], [0.0, 0.0, -3.194], [0.0, 3.613, -3.194], [2.555, 0.0, -3.194], [2.555, 3.613, -3.194], [0.0, 6.323, -1.916], [0.0, 2.71, -1.916], [2.555, 6.323, -1.916], [2.555, 2.71, -1.916], [1.278, 1.807, -1.916], [1.278, 5.42, -1.916], [3.832, 1.807, -1.916], [3.832, 5.42, -1.916], [1.278, 0.903, -0.639], [1.278, 4.517, -0.639], [3.832, 0.903, -0.639], [3.832, 4.517, -0.639], [2.555, 3.613, -0.639], [2.555, 7.227, -0.639], [5.11, 3.613, -0.639], [5.11, 7.227, -0.639], [2.555, 2.71, 0.639], [2.555, 6.323, 0.639], [0.0, 2.71, 0.639], [0.0, 6.323, 0.639], [3.832, 5.42, 0.639], [3.832, 1.807, 0.639], [1.278, 5.42, 0.639], [1.278, 1.807, 0.639], [3.832, 4.517, 1.916], [3.832, 0.903, 1.916], [1.278, 4.517, 1.916], [1.278, 0.903, 1.916], [0.0, 0.0, 1.916], [0.0, 3.613, 1.916], [2.555, 0.0, 1.916], [2.555, 3.613, 1.916], [0.0, 6.323, 3.194], [0.0, 2.71, 3.194], [2.555, 6.323, 3.194], [2.555, 2.71, 3.194], [1.278, 1.807, 3.194], [1.278, 5.42, 3.194], [3.832, 1.807, 3.194], [3.832, 5.42, 3.194], [2.557, -0.001, 4.453], [0.002, 3.615, 4.454], [2.554, 3.614, 4.454], [-0.003, -0.001, 4.454], [3.831, 0.903, 4.469], [1.278, 4.519, 4.471], [1.276, 0.897, 4.471], [3.832, 4.514, 4.472], [3.833, 1.804, 5.728], [1.276, 1.801, 5.73], [5.11, 2.702, 5.746], [1.275, 5.418, 5.731], [2.553, 2.7, 5.748], [2.555, 6.314, 5.746], [-0.006, 6.314, 5.746], [3.831, 5.415, 5.729], [5.107, -0.005, 6.982], [-0.003, 3.608, 6.982], [2.553, 3.613, 6.98], [2.554, -0.005, 6.983], [3.83, 0.89, 7.016], [1.273, 4.502, 7.018], [1.276, 0.89, 7.033], [3.831, 4.506, 7.03], [3.831, 1.786, 8.312], [3.833, 5.41, 8.311], [1.278, 1.8, 8.308], [1.277, 5.398, 8.312], [5.11, 2.663, 8.333], [-0.0, 6.28, 8.334], [2.555, 2.668, 8.334], [2.554, 6.281, 8.339], [0.017, 3.76, 9.336], [5.093, 0.148, 9.337], [2.544, 3.765, 9.342], [2.568, 0.153, 9.344], [1.278, 4.433, 9.575], [3.832, 0.823, 9.576], [3.84, 4.419, 9.62], [1.271, 0.808, 9.615], [3.948, 5.052, 11.969], [1.149, 1.436, 11.97], [3.681, 0.368, 12.808], [1.42, 3.978, 12.807], [4.023, 2.944, 13.763], [1.079, 6.556, 13.764], [3.359, 5.474, 15.062], [1.746, 1.857, 15.065], [0.759, 4.443, 15.84], [4.344, 0.832, 15.844], [3.337, 3.363, 17.001], [1.776, 6.973, 17.005], [4.354, 5.976, 17.954], [0.76, 2.366, 17.954], [3.332, 1.338, 18.956], [1.779, 4.948, 18.961], [0.767, 7.521, 20.013], [4.333, 3.909, 20.018]]}, "structure_relaxed_in_r2scan": {"lattice_angstrom": [[5.11, 0.0, 0.0], [0.0, 7.227, 0.0], [-1.263, 3.154, 36.42]], "species": ["Au", "Au", "Au", "Au", "Au", "Au", "In", "In", "N", "N", "N", "N", "B", "B", "B", "B", "N", "N", "N", "N", "B", "B", "B", "B", "N", "N", "N", "N", "B", "B", "B", "B", "N", "N", "N", "N", "B", "B", "B", "B", "N", "N", "B", "N", "N", "B", "B", "B", "N", "N", "N", "N", "B", "B", "B", "B", "N", "N", "N", "N", "B", "B", "B", "B", "N", "N", "N", "N", "B", "B", "B", "B", "N", "N", "N", "N", "B", "B", "B", "B", "N", "N", "N", "N", "B", "B", "B", "B", "N", "N", "N", "N", "B", "B", "B", "B", "B", "B", "B", "B", "N", "N", "N", "N", "B", "B", "N", "B", "N", "N", "N", "B", "B", "B", "B", "B", "N", "N", "N", "N", "B", "B", "B", "B", "N", "N", "N", "N", "B", "B", "B", "B", "N", "N", "N", "N", "In", "In", "Au", "Au", "Au", "Au", "Au", "Au", "In", "In", "Au", "Au", "Au", "Au", "Au", "Au", "In", "In"], "cartesian_positions_angstrom": [[4.592, 3.03, -15.082], [3.037, 6.641, -15.082], [0.377, 5.671, -14.053], [2.144, 2.055, -14.058], [2.532, 4.515, -12.696], [5.113, 0.901, -12.682], [2.618, 7.171, -12.174], [-0.083, 3.558, -12.176], [0.002, 2.666, -9.561], [2.556, 6.276, -9.562], [2.555, 2.647, -9.56], [0.002, 6.263, -9.562], [3.831, 1.976, -9.381], [3.839, 5.589, -9.38], [1.282, 1.98, -9.371], [1.274, 5.594, -9.372], [3.834, 0.886, -8.327], [3.83, 4.5, -8.326], [1.28, 0.886, -8.324], [1.283, 4.5, -8.327], [0.002, 0.008, -8.357], [2.556, 3.617, -8.355], [0.001, 3.626, -8.342], [2.557, 0.007, -8.34], [-0.003, 2.718, -7.019], [2.553, 6.324, -7.017], [0.001, 6.332, -7.02], [2.556, 2.711, -7.019], [3.835, 5.431, -7.01], [1.275, 1.817, -7.009], [3.833, 1.813, -7.009], [1.273, 5.426, -7.008], [3.831, 0.9, -5.747], [1.277, 0.901, -5.75], [3.826, 4.513, -5.752], [1.278, 4.513, -5.746], [-0.002, 3.614, -5.749], [-0.001, -0.003, -5.747], [2.554, -0.003, -5.748], [2.553, 3.605, -5.747], [-0.001, 6.322, -4.466], [5.112, 2.712, -4.47], [3.835, 1.806, -4.469], [2.556, 6.321, -4.468], [2.555, 2.706, -4.464], [1.277, 1.804, -4.471], [3.833, 5.416, -4.471], [1.277, 5.42, -4.469], [3.832, 4.517, -3.194], [3.832, 0.903, -3.194], [1.278, 4.517, -3.194], [1.278, 0.903, -3.194], [0.0, 0.0, -3.194], [0.0, 3.613, -3.194], [2.555, 0.0, -3.194], [2.555, 3.613, -3.194], [0.0, 6.323, -1.916], [0.0, 2.71, -1.916], [2.555, 6.323, -1.916], [2.555, 2.71, -1.916], [1.278, 1.807, -1.916], [1.278, 5.42, -1.916], [3.832, 1.807, -1.916], [3.832, 5.42, -1.916], [1.278, 0.903, -0.639], [1.278, 4.517, -0.639], [3.832, 0.903, -0.639], [3.832, 4.517, -0.639], [2.555, 3.613, -0.639], [2.555, 7.227, -0.639], [5.11, 3.613, -0.639], [5.11, 7.227, -0.639], [2.555, 2.71, 0.639], [2.555, 6.323, 0.639], [0.0, 2.71, 0.639], [0.0, 6.323, 0.639], [3.832, 5.42, 0.639], [3.832, 1.807, 0.639], [1.278, 5.42, 0.639], [1.278, 1.807, 0.639], [3.832, 4.517, 1.916], [3.832, 0.903, 1.916], [1.278, 4.517, 1.916], [1.278, 0.903, 1.916], [0.0, 0.0, 1.916], [0.0, 3.613, 1.916], [2.555, 0.0, 1.916], [2.555, 3.613, 1.916], [0.0, 6.323, 3.194], [0.0, 2.71, 3.194], [2.555, 6.323, 3.194], [2.555, 2.71, 3.194], [1.278, 1.807, 3.194], [1.278, 5.42, 3.194], [3.832, 1.807, 3.194], [3.832, 5.42, 3.194], [2.558, -0.001, 4.47], [0.001, 3.612, 4.471], [2.554, 3.614, 4.469], [-0.0, -0.001, 4.47], [3.834, 0.904, 4.465], [1.277, 4.518, 4.466], [1.279, 0.901, 4.467], [3.834, 4.516, 4.468], [3.831, 1.805, 5.746], [1.278, 1.804, 5.748], [5.11, 2.706, 5.747], [1.281, 5.417, 5.748], [2.554, 2.709, 5.746], [2.559, 6.32, 5.747], [0.003, 6.319, 5.747], [3.836, 5.417, 5.75], [5.111, 0.006, 7.008], [0.002, 3.621, 7.007], [2.555, 3.62, 7.008], [2.558, 0.009, 7.006], [3.836, 0.908, 7.013], [1.279, 4.52, 7.015], [1.279, 0.906, 7.018], [3.833, 4.52, 7.021], [3.833, 1.82, 8.347], [3.83, 5.432, 8.354], [1.276, 1.817, 8.351], [1.276, 5.432, 8.349], [5.11, 2.698, 8.331], [-0.002, 6.31, 8.331], [2.552, 2.695, 8.33], [2.554, 6.31, 8.327], [0.0, 3.8, 9.368], [5.106, 0.187, 9.367], [2.549, 3.8, 9.36], [2.559, 0.188, 9.359], [1.275, 4.469, 9.553], [3.832, 0.858, 9.552], [3.828, 4.463, 9.574], [1.279, 0.849, 9.573], [3.412, 5.172, 12.719], [1.692, 1.56, 12.717], [4.18, 0.503, 12.875], [0.924, 4.116, 12.875], [4.023, 2.842, 14.329], [1.082, 6.457, 14.327], [3.369, 5.286, 15.612], [1.733, 1.673, 15.612], [0.794, 4.243, 16.244], [4.308, 0.629, 16.245], [3.334, 3.106, 17.517], [1.766, 6.72, 17.518], [4.373, 5.704, 18.386], [0.727, 2.093, 18.387], [3.315, 1.051, 19.392], [1.786, 4.664, 19.393], [0.772, 7.264, 20.441], [4.328, 3.651, 20.443]]}}, {"contact_face": "(001)", "contact_strains_percent": [3.8, -6.4], "area_angstrom2": 27.7, "formula": "Au18B48In6N48", "electron_barrier_eV": 1.74, "hole_barrier_eV": 4.04, "interface_energy_J_per_m2": 3.45, "k_mesh": [6, 4, 1], "largest_force_eV_per_angstrom": 0.296, "relaxation_settled": true, "thickest_mixed_layer_angstrom": 0.0, "contact_atoms": 24, "contact_atoms_over_3.6_angstrom_from_the_semiconductors": 20, "structure_from_the_learned_potential": {"lattice_angstrom": [[2.555, 3.613, 0.0], [-5.11, 3.613, 0.0], [2.531, -1.795, 38.751]], "species": ["Au", "Au", "Au", "Au", "Au", "In", "N", "N", "N", "B", "B", "B", "N", "N", "N", "B", "B", "B", "N", "N", "N", "B", "B", "B", "N", "B", "B", "N", "B", "N", "N", "N", "N", "B", "B", "B", "N", "N", "N", "B", "B", "B", "N", "N", "N", "B", "B", "B", "N", "N", "N", "B", "B", "B", "N", "N", "N", "B", "B", "B", "N", "N", "N", "B", "B", "B", "N", "N", "N", "B", "B", "B", "B", "B", "N", "B", "N", "N", "B", "B", "N", "N", "N", "B", "B", "B", "B", "N", "N", "N", "B", "B", "B", "N", "N", "N", "B", "B", "B", "N", "N", "N", "In", "Au", "Au", "Au", "Au", "Au", "In", "Au", "Au", "In", "Au", "Au", "Au", "Au", "In", "Au", "Au", "In"], "cartesian_positions_angstrom": [[-1.229, 4.094, -14.87], [1.217, 2.378, -14.865], [-2.486, 2.288, -12.92], [-0.086, 0.602, -12.926], [-2.561, 5.048, -12.486], [-0.005, 3.254, -11.96], [0.006, 2.602, -9.611], [-2.549, 6.228, -9.576], [-2.548, 2.615, -9.574], [1.303, 1.945, -9.346], [-1.272, 5.574, -9.35], [-1.29, 1.948, -9.347], [-3.83, 4.464, -8.337], [-1.266, 4.462, -8.34], [1.277, 4.468, -8.336], [-2.547, 3.583, -8.318], [0.001, -0.029, -8.326], [0.006, 3.591, -8.318], [0.003, 2.692, -7.033], [-2.55, 2.693, -7.015], [-2.548, 6.308, -7.023], [1.286, 1.794, -6.992], [-1.272, 5.41, -6.996], [-1.274, 1.796, -6.986], [-3.823, 4.5, -5.745], [-2.545, 3.604, -5.736], [0.007, 3.603, -5.738], [-1.271, 4.502, -5.752], [0.008, -0.01, -5.738], [-1.271, 0.89, -5.74], [0.011, 2.7, -4.471], [-2.552, 2.703, -4.472], [-2.549, 6.315, -4.472], [1.287, 1.799, -4.462], [-1.271, 5.413, -4.465], [-1.271, 1.807, -4.459], [-1.278, 4.517, -3.194], [-3.832, 4.517, -3.194], [-1.278, 0.903, -3.194], [-2.555, 3.613, -3.194], [-5.11, 3.613, -3.194], [0.0, 3.613, -3.194], [-2.555, 2.71, -1.916], [-2.555, 6.323, -1.916], [0.0, 2.71, -1.916], [-1.278, 5.42, -1.916], [1.278, 1.807, -1.916], [-1.278, 1.807, -1.916], [-1.278, 4.517, -0.639], [-3.832, 4.517, -0.639], [-1.278, 0.903, -0.639], [-2.555, 3.613, -0.639], [0.0, 0.0, -0.639], [0.0, 3.613, -0.639], [-2.555, 2.71, 0.639], [-2.555, 6.323, 0.639], [0.0, 2.71, 0.639], [-1.278, 5.42, 0.639], [-3.832, 5.42, 0.639], [-1.278, 1.807, 0.639], [-1.278, 4.517, 1.916], [-3.832, 4.517, 1.916], [-1.278, 0.903, 1.916], [-2.555, 3.613, 1.916], [-5.11, 3.613, 1.916], [0.0, 3.613, 1.916], [-2.555, 2.71, 3.194], [-2.555, 6.323, 3.194], [0.0, 2.71, 3.194], [-1.278, 5.42, 3.194], [1.278, 1.807, 3.194], [-1.278, 1.807, 3.194], [-2.554, 3.612, 4.461], [0.001, 3.614, 4.461], [-3.83, 4.515, 4.473], [0.003, 0.001, 4.461], [-1.278, 4.514, 4.476], [-1.278, 0.9, 4.478], [-3.828, 5.416, 5.737], [-1.276, 5.421, 5.739], [-2.556, 6.319, 5.747], [-2.552, 2.703, 5.748], [0.005, 2.704, 5.747], [-1.274, 1.808, 5.738], [0.006, 0.004, 6.989], [-2.549, 3.616, 6.99], [0.004, 3.62, 6.986], [-1.273, 4.514, 7.022], [-3.827, 4.512, 7.021], [-1.274, 0.902, 7.031], [-1.271, 5.407, 8.321], [-1.272, 1.809, 8.313], [-3.825, 5.407, 8.319], [-2.55, 6.29, 8.335], [-2.55, 2.674, 8.341], [0.008, 2.675, 8.333], [-0.009, 3.778, 9.334], [0.028, 0.156, 9.347], [-2.549, 3.788, 9.347], [-1.269, 4.44, 9.572], [-3.824, 4.444, 9.568], [1.287, 4.43, 9.604], [-1.287, 1.45, 11.963], [-3.843, 3.244, 12.491], [1.189, 2.412, 12.928], [-1.213, 4.098, 12.928], [-0.063, 0.572, 14.874], [-2.514, 2.293, 14.877], [-2.57, 5.044, 15.683], [-0.013, 3.237, 15.821], [-3.856, 3.243, 17.552], [-1.301, 1.436, 17.609], [-1.321, 4.16, 18.476], [1.273, 2.326, 18.481], [-2.555, 2.322, 20.28], [-0.052, 0.552, 20.286], [-2.583, 5.05, 21.136], [-0.028, 3.245, 21.223], [-3.862, 3.245, 22.928], [-1.31, 1.44, 23.088]]}, "structure_relaxed_in_r2scan": {"lattice_angstrom": [[2.555, 3.613, 0.0], [-5.11, 3.613, 0.0], [2.523, -1.772, 38.973]], "species": ["Au", "Au", "Au", "Au", "Au", "In", "N", "N", "N", "B", "B", "B", "N", "N", "N", "B", "B", "B", "N", "N", "N", "B", "B", "B", "N", "B", "B", "N", "B", "N", "N", "N", "N", "B", "B", "B", "N", "N", "N", "B", "B", "B", "N", "N", "N", "B", "B", "B", "N", "N", "N", "B", "B", "B", "N", "N", "N", "B", "B", "B", "N", "N", "N", "B", "B", "B", "N", "N", "N", "B", "B", "B", "B", "B", "N", "B", "N", "N", "B", "B", "N", "N", "N", "B", "B", "B", "B", "N", "N", "N", "B", "B", "B", "N", "N", "N", "B", "B", "B", "N", "N", "N", "In", "Au", "Au", "Au", "Au", "Au", "In", "Au", "Au", "In", "Au", "Au", "Au", "Au", "In", "Au", "Au", "In"], "cartesian_positions_angstrom": [[-1.199, 4.007, -15.118], [1.23, 2.296, -15.016], [-2.455, 2.182, -13.19], [-0.079, 0.516, -13.043], [-2.522, 4.93, -12.576], [-0.015, 3.184, -12.239], [0.002, 2.652, -9.586], [-2.56, 6.277, -9.551], [-2.56, 2.657, -9.553], [1.29, 1.978, -9.366], [-1.284, 5.606, -9.372], [-1.29, 1.986, -9.374], [-3.833, 4.501, -8.324], [-1.278, 4.496, -8.334], [1.276, 4.508, -8.332], [-2.555, 3.618, -8.346], [-0.003, 0.011, -8.349], [0.0, 3.626, -8.348], [-0.0, 2.708, -7.027], [-2.559, 2.702, -7.014], [-2.557, 6.32, -7.018], [1.278, 1.807, -7.002], [-1.282, 5.42, -7.009], [-1.28, 1.811, -7.005], [-3.827, 4.508, -5.74], [-2.551, 3.603, -5.748], [0.002, 3.61, -5.753], [-1.276, 4.512, -5.744], [0.004, -0.007, -5.752], [-1.274, 0.896, -5.746], [-0.001, 2.712, -4.47], [-2.555, 2.706, -4.465], [-2.557, 6.324, -4.468], [1.276, 1.808, -4.468], [-1.28, 5.421, -4.468], [-1.276, 1.806, -4.47], [-1.278, 4.517, -3.194], [-3.832, 4.517, -3.194], [-1.278, 0.903, -3.194], [-2.555, 3.613, -3.194], [-5.11, 3.613, -3.194], [0.0, 3.613, -3.194], [-2.555, 2.71, -1.916], [-2.555, 6.323, -1.916], [0.0, 2.71, -1.916], [-1.278, 5.42, -1.916], [1.278, 1.807, -1.916], [-1.278, 1.807, -1.916], [-1.278, 4.517, -0.639], [-3.832, 4.517, -0.639], [-1.278, 0.903, -0.639], [-2.555, 3.613, -0.639], [0.0, 0.0, -0.639], [0.0, 3.613, -0.639], [-2.555, 2.71, 0.639], [-2.555, 6.323, 0.639], [0.0, 2.71, 0.639], [-1.278, 5.42, 0.639], [-3.832, 5.42, 0.639], [-1.278, 1.807, 0.639], [-1.278, 4.517, 1.916], [-3.832, 4.517, 1.916], [-1.278, 0.903, 1.916], [-2.555, 3.613, 1.916], [-5.11, 3.613, 1.916], [0.0, 3.613, 1.916], [-2.555, 2.71, 3.194], [-2.555, 6.323, 3.194], [0.0, 2.71, 3.194], [-1.278, 5.42, 3.194], [1.278, 1.807, 3.194], [-1.278, 1.807, 3.194], [-2.561, 3.618, 4.465], [-0.0, 3.616, 4.467], [-3.838, 4.521, 4.47], [-0.001, 0.001, 4.468], [-1.28, 4.515, 4.468], [-1.277, 0.905, 4.473], [-3.832, 5.416, 5.754], [-1.277, 5.42, 5.747], [-2.556, 6.321, 5.742], [-2.554, 2.71, 5.741], [0.004, 2.711, 5.744], [-1.275, 1.811, 5.751], [0.003, 0.001, 7.005], [-2.555, 3.615, 7.008], [-0.0, 3.618, 7.009], [-1.278, 4.513, 7.008], [-3.832, 4.515, 7.02], [-1.276, 0.904, 7.022], [-1.273, 5.421, 8.347], [-1.28, 1.818, 8.347], [-3.831, 5.429, 8.352], [-2.55, 6.303, 8.322], [-2.556, 2.692, 8.333], [-0.0, 2.694, 8.33], [-0.009, 3.788, 9.371], [0.012, 0.168, 9.364], [-2.562, 3.8, 9.373], [-1.28, 4.458, 9.553], [-3.838, 4.468, 9.553], [1.281, 4.458, 9.586], [-1.297, 1.387, 12.236], [-3.81, 3.136, 12.566], [1.192, 2.334, 13.049], [-1.186, 4.002, 13.185], [-0.055, 0.503, 15.018], [-2.497, 2.224, 15.108], [-2.575, 4.991, 15.679], [0.019, 3.15, 16.068], [-3.843, 3.17, 17.575], [-1.282, 1.355, 17.806], [-1.33, 4.1, 18.58], [1.319, 2.226, 18.588], [-2.514, 2.226, 20.377], [-0.068, 0.498, 20.388], [-2.566, 4.973, 21.148], [-0.023, 3.178, 21.409], [-3.827, 3.162, 22.887], [-1.318, 1.395, 23.304]]}}], "notes_on_the_results": {"notes": ["the search could add or remove atoms at the chemical potentials given, as if from a reservoir, and the interface energy includes what that gained; had the two crystals been their only source, with pure elements left over, the same cells would give 3.50 J/m², or less if those elements reacted in turn"]}, "run_times": ["structure search with the learned potential PET-MAD, 2 runs (120 to 154 atoms): 423 to 747 s each on 16 vCPUs (Intel Xeon).", "r²SCAN relaxation in our DFT code, 2 runs (120 to 154 atoms): 327 to 631 s each on 16 vCPUs (Intel Xeon).", "r²SCAN single point in our DFT code (154 atoms): 594 s on 16 vCPUs (Intel Xeon).", "r²SCAN single point in our DFT code (120 atoms): 82 s on 16 vCPUs (Intel Xeon)."]}